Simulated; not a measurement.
{"formula": "Rh2MnSn", "space_group": "I4/mmm", "property": "relaxed structure and ground state", "method": {"name": "PBE", "program": "VASP 6.6.1", "in_general": "The crystal is relaxed with density functional theory in VASP, a plane-wave PAW code, using PBE, a GGA functional, with spin. DFT starts from a learned potential's guess (PET-MAD or PET-OMat) where that lies near the starting structure, and from the starting structure too where the guess goes far. A few collinear magnetic orders are tried wherever a moment survives, and the relaxation keeps the starting symmetry unless such an order lowers it. All this is at 0 K, for perfectly ordered crystals, without zero-point energy, spin–orbit coupling, a Hubbard U or long-range dispersion forces. VASP gives the energies, forces and stresses, and our own optimiser moves the atoms and the cell, with the stress corrected for the finite cutoff."}, "values": {"volume_Å3_per_atom": 15.5, "density_g_per_cm3": 10.16, "formation_energy_eV_per_atom": -0.409, "band_gap_eV": 0.0, "magnetic_order": "antiferromagnetic", "net_spin_moment_μB_per_formula_unit": 0.0, "largest_atomic_spin_moment_μB": 3.75}, "structure": {"cell": {"a": 4.234, "c": 6.916}, "sites": [["Rh", "4d", 0, 0.5, 0.25], ["Mn", "2a", 0, 0, 0], ["Sn", "2b", 0, 0, 0.5]], "relaxed_in": "PBE", "starting_structure": "a measured one from the Crystallography Open Database", "before_relaxation": {"space_group": "Fm-3m", "cell": {"a": 6.242}, "sites": [["Rh", "8c", 0.25, 0.25, 0.25], ["Mn", "4a", 0, 0, 0], ["Sn", "4b", 0.5, 0.5, 0.5]]}}, "measured": ["Measured at an unlisted temperature, in space group Fm-3m: a = 6.242 Å (Suits, Solid State Communications 18, 423, 1976; COD 1539535). The relaxed volume is 2.0% larger. The relaxed crystal is less symmetric than the measured one: its cell's shape differs by strains of up to 9.6%."], "notes_on_the_results": {"notes": ["Relaxed Rh₂MnSn: space group I4/mmm, 4 atoms in the primitive cell, 15.50 Å³ per atom, 10.16 g/cm³", "The crystal began in space group Fm-3m with 4 atoms in the primitive cell, and lost some of that symmetry.", "Neighbours: Rh has 4 Mn at 2.73 Å, 4 Sn at 2.73 Å and 4 Rh at 2.99 Å [cuboctahedron]. Mn has 8 Rh at 2.73 Å and 4 Sn at 2.99 Å [cuboctahedron]. Sn has 8 Rh at 2.73 Å and 4 Mn at 2.99 Å [cuboctahedron].", "Formation energy: −0.409 eV per atom, from fcc Rh (space group Fm-3m), α-Mn (space group I-43m, taken as ferrimagnetic, unlike the real metal) and grey Sn (space group Fd-3m).", "Magnetism: antiferromagnetic, with no net moment. Spins are parallel out to 4.23 Å, and opposed in all of the Mn–Mn pairs at 4.57 Å and in none at 5.99 Å. The spins form alternating (001) layers, 3.5 Å apart. In the usual cubic axes of the undistorted crystal, they are (100) layers. The moments within atomic spheres, whose radii are about 0.4 of each atom's shortest bond and so grow with it, are Mn ±3.75, Sn ±0.03 μB.", "This is the lowest state found from six collinear starts. On the structure relaxed from parallel spins, rougher runs with fewer k-points give the states these energies in meV per Mn, by the share of Mn–Mn pairs that are opposed: parallel, 0; 1/4 at 4.45 Å and half at 6.29 Å, +41; this order (2/3 at 4.45 Å and none at 6.29 Å), +52; 2/3 at 4.45 Å and 1/3 at 6.29 Å, +55. With each relaxed and with the full k-points, this state lies 41 meV per Mn below parallel spins. The list leaves out further states, from +62 up.", "This order ends lower than in the list, after a relaxation that strains the crystal by up to 9.4%.", "Band gap (PBE): none, so it is a metal. Its electrons could fill whole bands, but these overlap the next by at least 1.20 eV. The density of states at the Fermi level, averaged over about 0.1 eV, is 0.22 per eV per atom."]}, "run_times": {"this_calculation": ["VASP, PBE single point, 12 runs (spin-polarised): from 15 s (4 atoms, 7×7×7 k-mesh, light settings) to 3.5 min (8 atoms, 384 k-points) on 16 vCPUs (AMD EPYC), summing to 14 min.", "VASP, PBE single point, 2 runs (16 atoms, 128 k-points, spin-polarised, light settings): 2.3 to 4.0 min each on 32 vCPUs (AMD EPYC).", "The learned potential PET-OMat, finite-difference Hessian to precondition DFT's relaxation, 7 runs: from 11 s (4 atoms) to 13 s (8 atoms) on 4 vCPUs (AMD EPYC), summing to 81 s.", "VASP, PBE relaxation, 7 runs (spin-polarised): from 38 s (4 atoms, 7×7×7 k-mesh, 2 steps) to 5.6 min (8 atoms, 150 k-points, 5 steps) on 16 vCPUs, summing to 24 min.", "VASP, PBE single point with band energies (8 atoms, 384 k-points, bands at 108 k-points, spin-polarised): 6.1 min on 16 vCPUs (AMD EPYC).", "Together these used 15 vCPU-hours."]}}